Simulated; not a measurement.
{"formula": "Y3C", "space_group": "Immm", "property": "altermagnetism and spin splitting", "method": {"name": "r²SCAN+rVV10", "program": "dft", "known_error": "Its classing of a given order agreed with a second analysis for all 137 antiferromagnets in our tests, so it is as sure as the calculated order and structure."}, "notes": ["The remaining notes are on the crystal's structure and ground state.", "r²SCAN+rVV10 can give a metal moments that are too large, or that the real one lacks, and can choose the wrong order."], "values": {"is_altermagnet": false, "largest_spin_moment_within_a_sphere_μB": 0.21}, "structure": {"cell": {"a": 3.63, "b": 5.02, "c": 11.316}, "sites": [["Y", "2a", 0, 0, 0], ["Y", "4i", 0, 0, 0.3515], ["C", "2d", 0.5, 0, 0.5]], "relaxed_in": "r²SCAN+rVV10", "starting_structure": "a calculated one from the Alexandria database"}, "ground_state": {"method": "r²SCAN+rVV10", "program": "dft", "energy_above_hull_meV_per_atom": 51, "magnetic_order": "antiferromagnetic"}, "notes_on_the_results": {"notes": ["In the calculated order, spins are parallel out to 6.19 Å, and opposed in all of the Y1–Y1 pairs at 6.45 Å and in none at 7.26 Å. An element's sites are numbered as they come in the structure. The real crystal's pattern can be another.", "It isn't an altermagnet, since a translation takes one spin's atoms to the other's, which makes the two spins' bands the same at every k-point. None of the orders that were searched is one."]}}